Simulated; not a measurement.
{"formula": "Ho2Co7B3", "space_group": "P6/mmm", "property": "magnetic moments under pressure", "method": {"name": "r²SCAN, from cells of slightly less and more volume with the shape and atoms relaxed, at 0 K", "program": "our DFT code", "known_error": "In our tests of r²SCAN on three strongly magnetic metals, the net moment's fall with pressure was within 12% of the measured one in two of them, but three times too small in YFe₂, and in 29 crystals whose d ln m/d ln V was 1 or more, another meta-GGA found no magnetic order in half, and typically differed by a factor of two in the rest; none of those tests used our PAW files with 4f in the core."}, "notes": ["The remaining notes are on the crystal's structure and ground state.", "Ho is calculated as trivalent, with its 4f electrons held in the core, so their moment and levels are left out. Its PAW file is pslibrary's, regenerated with an added f projector that was set by agreement with VASP.", "r²SCAN puts the magnetic metals Cr, Fe and Co too low in energy beside many of their compounds, so one that has been made can seem unstable, most of all where that element is among its competing phases.", "r²SCAN can give a metal moments that are too large, or that the real one lacks, and can choose the wrong order."], "caution": "Some of these results are doubtful; see the notes after them.", "values": {"log_moment_slope_with_log_volume": 1.09, "hydrostatic_bulk_modulus_GPa": 195}, "structure": {"cell": {"a": 5.006, "c": 12.581}, "sites": [["Ho", "1a", 0, 0, 0], ["Ho", "1b", 0, 0, 0.5], ["Ho", "2e", 0, 0, 0.2638], ["Co", "2c", "1/3", "2/3", 0], ["Co", "6i", 0.5, 0, 0.1533], ["Co", "6i", 0.5, 0, 0.385], ["B", "2d", "1/3", "2/3", 0.5], ["B", "4h", "1/3", "2/3", 0.2706]], "relaxed_in": "r²SCAN", "starting_structure": "a calculated one from the Materials Project"}, "ground_state": {"method": "r²SCAN", "program": "our DFT code", "energy_above_hull_meV_per_atom": 30, "magnetic_order_without_4f_moments": "ferromagnetic"}, "notes_on_the_results": {"notes": ["With 2% less and more volume (steps of 0.02 in ln V), and the shape and atoms relaxed, in the same magnetic order, the pressure changes by +4.07 and −3.73 GPa, which is a bulk modulus of 195 GPa. Each 1% of volume changes a by 0.34% and c by 0.32%.", "The integral of the spin density's size, which is 0.66 μB per atom, changes by −2.26% when squeezed and by +2.10% when stretched, so d ln m/d ln V is 1.09. The net moment changes by −0.087 and +0.074 μB per formula unit.", "Its elastic constants didn't settle whether the structure is mechanically stable, and these results are for it with its symmetry kept."]}, "run_times": {"this_property": ["Our DFT code, r²SCAN relaxation in a fixed cell, 5 runs (24 atoms, 400 k-points, spin-polarised): from 1.9 min (1 step) to 7.3 min (5 steps) on 16 vCPUs (Intel Xeon), summing to 24 min."]}}